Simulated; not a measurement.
{"subject": "Diffusion of Sc along the coincidence interface of Cu(111) with bcc Ta(110)", "series": ["Solutes and the host's own atoms diffusing along the coincidence interface of Cu(111) with bcc Ta(110), in which the moving element changes", "Diffusion of Sc along interfaces of Cu (fcc), in which the liner or cap changes"], "method": "Plane-wave PAW r²SCAN, at a cutoff of 450 eV, with no spin–orbit coupling, zero-point energy, tunnelling or entropy. The periodic cell has 138 sites and one defect, 8.8 Å from its images. Its size is fixed, as are the atoms at its second interface, 14.7 Å away through the Cu and 9.3 Å on the other side. The perfect crystal's cell has 108 sites, and meshes that are about as dense. A learned potential proposed the defect's forms and the hops between them, some of several atoms at once, from 4.5 Å into the Cu, where heights are negative, to 1.0 Å beyond the interface. The guest wasn't tried on the sites of the Ta or inside that, where it may lie lower. An optimiser of ours then relaxed on r²SCAN's forces the forms that might be lowest, and the forms and saddles of the lowest routes, aiming at 0.03 eV/Å, on 5 k-points and with a Gaussian smearing of 0.25 eV. Those runs had no spin. It passed by those of the host's hops that the potential, corrected by the case's DFT results, put about 0.3 eV or more under their route's top. For some lesser hop it found only a path that stays under the route's top, and no saddle. Hops in which atoms pass from site to site in a ring round the cell were left out. Each relaxed hop was traced from end to end, in steps that move no atom by more than about 1 Å, so a short one may have no points but its ends and its top. No frequencies were calculated. Each energy is a single point on 31 k-points, with a search for lower electronic states, extrapolated from a smearing of 0.15 eV. There the program solves a few k-points and interpolates to the rest, and the search's trials take a coarser mesh. The other methods are such single points on r²SCAN's deciding structures, on 31 k-points, scaled to their own volume of Cu: PBEsol (360 eV, lengths × 0.9964) and RPBE (360 eV, lengths × 1.0269). Lengths, charges and moments are r²SCAN's. A route is a chain of hops that carries Sc on without end, at least partly along the named direction, and its migration barrier is its highest point over that defect's lowest form. A guest and its vacancy or extra atom travel together, within about half the cell's width, so routes on which they part are left out. Each activation energy counts from the lowest state in its own cell, so where the interface binds the mover it can have a higher one than the crystal and still carry more. An activation energy adds the cost of forming that defect from the lowest state of Sc in the same cell, with the host's atoms taken from or given to the perfect crystal.", "known_errors": "In random cases without a gap, a second search, twice as hard and on another potential, changed the easiest direction's value by 0.03 eV on average (2% of the mean value), and by over 0.1 eV in 4 of 32, and the other direction's by 0.02 eV on average (1% of the mean value), and by over 0.1 eV in 3 of 32. In tests, mostly of metals' grain boundaries, a new search in a cell of about twice the area changed the easiest direction's value by 0.15 eV on average (8% of the mean value), and by over 0.1 eV in 7 of 12, and the other direction's by 0.13 eV on average (6% of the mean value), and by over 0.1 eV in 3 of 11. One ordered boundary or interface at 0 K isn't a real one, which is more disordered and has many routes.", "lab_check": "This sort missed its lab check, of activation energies along wires' interfaces. Differences between liners or caps were off by 0.39 eV, or 128% of their measured size. Real liners and caps are often amorphous, and ours are crystals.", "clean_interface": {"method": "r²SCAN", "surface_cells_of_wire_and_partner": [14, 10], "angle_between_their_shortest_lattice_vectors_deg": 10.2, "wire_strain_percent": 0, "partner_principal_strains_percent": [3.1, -2.7], "wire_thickness_A": 14.7, "partner_thickness_A": 9.2, "wire_atoms_in_a_full_layer": 14, "wire_atoms_added_at_the_interface": 0, "wires_outer_layers": [{"atoms": 14, "spacing_from_the_partners_first_layer_A": 2.31}], "pairs_across_the_interface": {"Cu-Ta": {"shortest_A": 2.53, "within_3.62_A": {"pairs_per_nm2": 58.1, "mean_A": 2.99}}}, "work_of_separation_J_m2": 3.49, "work_of_parting_one_layer_within_the_wire_J_m2": 3.08, "found_by": "learned potentials' searches over translations and the number of the wire's atoms, with the lowest forms relaxed in r²SCAN. The orientation and termination were chosen, and the interface was kept sharp."}, "in_the_perfect_crystal": [{"defect": "Sc on a site", "searched": {"PET-MAD": {"starts": 5, "forms": 1}, "r²SCAN": {"forms": 1}}, "forms": [{"form": "A", "Sc": {"neighbours_A": {"Cu": [2.61, 2.61, 2.61, 2.61, 2.62, 2.62, 2.62, 2.62, 2.62, 2.62, 2.62, 2.62]}, "next_atom_beyond_those_A": 3.56, "Voronoi_volume_A3": 12.7, "from_the_nearest_Cu_site_A": 0.0, "Bader_charge_e": 1.51}, "over_the_lowest_form_eV": {"r²SCAN": 0.0}}], "lowest_form_over_the_lowest_state_of_Sc_here_eV": {"r²SCAN": 0.0, "PBEsol": 0.0, "RPBE": 0.0}}, {"defect": "Sc in place of Cu, with one Cu vacancy", "searched": {"PET-MAD": {"starts": 20, "forms": 6, "paths": 9}, "r²SCAN": {"forms": 2, "paths": 2}}, "forms": [{"form": "A", "Sc": {"neighbours_A": {"Cu": [2.54, 2.55, 2.55, 2.55, 2.62, 2.62, 2.74, 2.74, 2.74, 2.74, 2.85]}, "next_atom_beyond_those_A": 3.24, "Voronoi_volume_A3": 14.4, "from_the_nearest_Cu_site_A": 0.36, "Bader_charge_e": 1.55}, "emptiest_Cu_site_before_it_was_emptied": {"neighbours_A": {"Cu": [2.53, 2.53, 2.53, 2.53, 2.53, 2.53, 2.53, 2.53, 2.53, 2.53, 2.53, 2.53]}, "next_atom_beyond_those_A": 3.58, "Voronoi_volume_A3": 11.4}, "nearest_atom_to_that_site_now_A": 2.17, "Sc_to_that_A": 2.17, "over_the_lowest_form_eV": {"r²SCAN": 0.0}}, {"form": "B", "Sc": {"neighbours_A": {"Cu": [2.6, 2.61, 2.61, 2.61, 2.61, 2.62, 2.62, 2.62, 2.62, 2.62, 2.63, 2.63]}, "next_atom_beyond_those_A": 3.54, "Voronoi_volume_A3": 12.7, "from_the_nearest_Cu_site_A": 0.02, "Bader_charge_e": 1.51}, "emptiest_Cu_site_before_it_was_emptied": {"neighbours_A": {"Cu": [2.53, 2.53, 2.53, 2.53, 2.53, 2.53, 2.53, 2.53, 2.53, 2.53, 2.53, 2.53]}, "next_atom_beyond_those_A": 3.58, "Voronoi_volume_A3": 11.4}, "nearest_atom_to_that_site_now_A": 2.43, "Sc_to_that_A": 4.36, "over_the_lowest_form_eV": {"r²SCAN": 0.23}}], "lowest_form_over_the_lowest_state_of_Sc_here_eV": {"r²SCAN": 0.9, "PBEsol": 1.0, "RPBE": 0.81}, "main_hops": [{"hop": 1, "between_forms": ["A", "A"], "atoms_that_move_A": [["Sc", 1.8]], "Sc_at_the_top": {"neighbours_A": {"Cu": [2.46, 2.46, 2.46, 2.47, 2.8, 2.8, 2.8, 2.8]}, "next_atom_beyond_those_A": 3.28, "Voronoi_volume_A3": 15.5, "Bader_charge_e": 1.57}, "top_over_its_two_ends_eV": {"r²SCAN": [0.23, 0.23]}, "top_over_the_lowest_form_eV": {"r²SCAN": 0.23}}, {"hop": 2, "between_forms": ["A", "B"], "atoms_that_move_A": [["Cu", 2.41]], "Cu_at_the_top": {"neighbours_A": {"Cu": [2.33, 2.34, 2.34, 2.35]}, "next_atom_beyond_those_A": 2.7, "Voronoi_volume_A3": 14.4, "Bader_charge_e": 0.0}, "top_over_its_two_ends_eV": {"r²SCAN": [0.73, 0.5]}, "top_over_the_lowest_form_eV": {"r²SCAN": 0.73}}], "lowest_route_in_any_direction": {"hops_in_a_repeat": 7, "repeat_A": 2.53, "highest_hop": 2, "migration_barrier_eV": {"r²SCAN": 0.73, "PBEsol": 0.74, "RPBE": 0.61}}}, {"defect": "Sc as an interstitial, or on a site beside an interstitial Cu atom", "not_calculated": "The learned potential put this defect's forms, and any routes that it found, over 1 eV above another's."}], "at_the_interface": [{"defect": "Sc on a site", "searched": {"PET-MAD": {"starts": 44, "forms": 28}, "r²SCAN": {"forms": 5}}, "forms": [{"form": "A", "Sc": {"height_A": -3.04, "neighbours_A": {"Cu": [2.58, 2.59, 2.6, 2.62, 2.62, 2.62, 2.63, 2.7, 2.7, 2.71, 2.71, 2.75]}, "next_atom_beyond_those_A": 3.34, "Voronoi_volume_A3": 13.2, "from_the_nearest_Cu_site_A": 0.09, "Bader_charge_e": 1.52}, "over_the_lowest_form_eV": {"r²SCAN": 0.0}}], "lowest_form_over_the_lowest_state_of_Sc_here_eV": {"r²SCAN": 0.03, "PBEsol": 0.0, "RPBE": 0.0}}, {"defect": "Sc in place of Cu, with one Cu vacancy", "searched": {"PET-MAD": {"starts": 292, "forms": 274, "paths": 597}, "r²SCAN": {"forms": 18, "paths": 11, "further_tops_looked_at": 3}}, "forms": [{"form": "A", "Sc": {"height_A": -2.39, "neighbours_A": {"Cu": [2.64, 2.7, 2.7, 2.72, 2.73, 2.73, 2.75, 2.78, 2.79, 2.8, 2.96, 3.11, 3.16, 3.18, 3.23]}, "next_atom_beyond_those_A": 3.67, "Voronoi_volume_A3": 15.5, "from_the_nearest_Cu_site_A": 0.92, "Bader_charge_e": 1.61}, "emptiest_Cu_site_before_it_was_emptied": {"height_A": -1.41, "neighbours_A": {"Cu": [2.42, 2.44, 2.44, 2.45, 2.47, 2.48, 2.49, 2.5, 2.63], "Ta": [2.54]}, "next_atom_beyond_those_A": 3.35, "Voronoi_volume_A3": 11.9}, "nearest_atom_to_that_site_now_A": 1.32, "Sc_to_that_A": 4.06, "host_atoms_well_off_their_sites": 5, "over_the_lowest_form_eV": {"r²SCAN": 0.0}}, {"form": "B", "Sc": {"height_A": -2.4, "neighbours_A": {"Cu": [2.68, 2.68, 2.7, 2.73, 2.73, 2.73, 2.75, 2.76, 2.79, 2.81, 2.95, 3.12, 3.14, 3.19, 3.19]}, "next_atom_beyond_those_A": 3.65, "Voronoi_volume_A3": 15.5, "from_the_nearest_Cu_site_A": 0.84, "Bader_charge_e": 1.61}, "emptiest_Cu_site_before_it_was_emptied": {"height_A": -1.41, "neighbours_A": {"Cu": [2.41, 2.42, 2.43, 2.45, 2.46, 2.49, 2.5, 2.53, 2.62], "Ta": [2.53]}, "next_atom_beyond_those_A": 3.44, "Voronoi_volume_A3": 11.8}, "nearest_atom_to_that_site_now_A": 1.4, "Sc_to_that_A": 4.28, "host_atoms_well_off_their_sites": 7, "over_the_lowest_form_eV": {"r²SCAN": 0.07}}, {"form": "C", "Sc": {"height_A": -3.12, "neighbours_A": {"Cu": [2.54, 2.54, 2.6, 2.67, 2.68, 2.72, 2.72, 2.77, 2.84, 2.88, 2.92, 3.15]}, "next_atom_beyond_those_A": 3.3, "Voronoi_volume_A3": 15.3, "from_the_nearest_Cu_site_A": 0.47, "Bader_charge_e": 1.57}, "emptiest_Cu_site_before_it_was_emptied": {"height_A": -3.16, "neighbours_A": {"Cu": [2.5, 2.5, 2.51, 2.51, 2.53, 2.54, 2.55, 2.55, 2.58, 2.6, 2.63, 2.69]}, "next_atom_beyond_those_A": 3.45, "Voronoi_volume_A3": 11.8}, "nearest_atom_to_that_site_now_A": 2.15, "Sc_to_that_A": 2.15, "over_the_lowest_form_eV": {"r²SCAN": 1.09}}, {"form": "D", "Sc": {"height_A": -3.17, "neighbours_A": {"Cu": [2.55, 2.56, 2.59, 2.61, 2.63, 2.64, 2.7, 2.73, 2.73, 2.75, 2.79]}, "next_atom_beyond_those_A": 3.16, "Voronoi_volume_A3": 14.4, "from_the_nearest_Cu_site_A": 0.26, "Bader_charge_e": 1.54}, "emptiest_Cu_site_before_it_was_emptied": {"height_A": -3.24, "neighbours_A": {"Cu": [2.48, 2.5, 2.5, 2.51, 2.53, 2.54, 2.55, 2.55, 2.55, 2.58, 2.59, 2.67]}, "next_atom_beyond_those_A": 3.35, "Voronoi_volume_A3": 11.6}, "nearest_atom_to_that_site_now_A": 2.29, "Sc_to_that_A": 2.29, "over_the_lowest_form_eV": {"r²SCAN": 1.13}}, {"form": "E", "Sc": {"height_A": -3.2, "neighbours_A": {"Cu": [2.59, 2.6, 2.6, 2.61, 2.62, 2.62, 2.67, 2.67, 2.68, 2.68, 2.7, 2.77]}, "next_atom_beyond_those_A": 3.24, "Voronoi_volume_A3": 13.1, "from_the_nearest_Cu_site_A": 0.1, "Bader_charge_e": 1.53}, "emptiest_Cu_site_before_it_was_emptied": {"height_A": -3.29, "neighbours_A": {"Cu": [2.45, 2.48, 2.51, 2.51, 2.53, 2.53, 2.54, 2.54, 2.54, 2.54, 2.6, 2.64]}, "next_atom_beyond_those_A": 3.49, "Voronoi_volume_A3": 11.5}, "nearest_atom_to_that_site_now_A": 1.9, "Sc_to_that_A": 4.26, "over_the_lowest_form_eV": {"r²SCAN": 1.19}}, {"form": "F", "Sc": {"height_A": -3.17, "neighbours_A": {"Cu": [2.53, 2.59, 2.59, 2.62, 2.62, 2.64, 2.71, 2.73, 2.77, 2.79, 2.88]}, "next_atom_beyond_those_A": 3.28, "Voronoi_volume_A3": 14.7, "from_the_nearest_Cu_site_A": 0.21, "Bader_charge_e": 1.55}, "emptiest_Cu_site_before_it_was_emptied": {"height_A": -3.2, "neighbours_A": {"Cu": [2.51, 2.52, 2.53, 2.53, 2.53, 2.54, 2.54, 2.54, 2.55, 2.55, 2.56, 2.6]}, "next_atom_beyond_those_A": 3.49, "Voronoi_volume_A3": 11.6}, "nearest_atom_to_that_site_now_A": 2.36, "Sc_to_that_A": 2.36, "over_the_lowest_form_eV": {"r²SCAN": 1.22}}], "main_hops": [{"hop": 1, "between_forms": ["D", "F"], "atoms_that_move_A": [["Sc", 2.1]], "Sc_at_the_top": {"height_A": -3.17, "neighbours_A": {"Cu": [2.43, 2.47, 2.51, 2.51, 2.76, 2.82, 2.83, 2.85]}, "next_atom_beyond_those_A": 3.24, "Voronoi_volume_A3": 15.9, "Bader_charge_e": 1.56}, "top_over_its_two_ends_eV": {"r²SCAN": [0.33, 0.24]}, "top_over_the_lowest_form_eV": {"r²SCAN": 1.46}}, {"hop": 2, "between_forms": ["one that isn't listed", "one that isn't listed"], "atoms_that_move_A": [["Cu", 2.61], ["Cu", 2.46]], "Cu_at_the_top": {"height_A": -1.63, "neighbours_A": {"Cu": [2.39, 2.4, 2.49, 2.53, 2.54, 2.66, 2.67, 2.88], "Ta": [2.9], "Sc": [2.98]}, "next_atom_beyond_those_A": 3.31, "Voronoi_volume_A3": 14.7, "Bader_charge_e": -0.12}, "top_over_the_lowest_form_eV": {"r²SCAN": 1.49}}, {"hop": 3, "between_forms": ["D", "one that isn't listed"], "atoms_that_move_A": [["Cu", 2.45], ["Cu", 2.15]], "Cu_at_the_top": {"height_A": -1.94, "neighbours_A": {"Cu": [2.32, 2.37, 2.39, 2.43, 2.46, 2.52, 2.68, 2.73], "Ta": [2.93], "Sc": [2.94]}, "next_atom_beyond_those_A": 3.36, "Voronoi_volume_A3": 13.6, "Bader_charge_e": -0.12}, "top_over_the_lowest_form_eV": {"r²SCAN": 1.5}}, {"hop": 4, "between_forms": ["C", "E"], "atoms_that_move_A": [["Cu", 2.34]], "Cu_at_the_top": {"height_A": -3.2, "neighbours_A": {"Cu": [2.31, 2.37, 2.41, 2.45, 2.48, 2.63, 2.76, 2.86]}, "next_atom_beyond_those_A": 3.11, "Voronoi_volume_A3": 14.3, "Bader_charge_e": -0.01}, "top_over_its_two_ends_eV": {"r²SCAN": [0.46, 0.36]}, "top_over_the_lowest_form_eV": {"r²SCAN": 1.55}}], "lowest_route_along_[-101]": {"highest_hop": 4, "migration_barrier_eV": {"r²SCAN": 1.55, "PBEsol": 1.58, "RPBE": 1.23}}, "lowest_route_along_[1-21]": {"highest_hop": 4, "migration_barrier_eV": {"r²SCAN": 1.55, "PBEsol": 1.58, "RPBE": 1.23}}}, {"defect": "Sc as an interstitial, or on a site beside an interstitial Cu atom", "not_calculated": "The learned potential put this defect's forms, and any routes that it found, over 1 eV above another's."}], "result": {"in the perfect crystal": {"carried_in_r²SCAN_by": "Sc in place of Cu, with one Cu vacancy", "activation_energy_eV": {"r²SCAN": 1.62, "PBEsol": 1.74, "RPBE": 1.42}}, "along [-101]": {"carried_in_r²SCAN_by": "Sc in place of Cu, with one Cu vacancy", "activation_energy_eV": {"r²SCAN": 1.55, "PBEsol": 1.63, "RPBE": 1.34}}, "along [1-21]": {"carried_in_r²SCAN_by": "Sc in place of Cu, with one Cu vacancy", "activation_energy_eV": {"r²SCAN": 1.55, "PBEsol": 1.63, "RPBE": 1.34}}, "segregation_energy_eV_negative_if_bound": {"r²SCAN": -0.31, "PBEsol": -0.28, "RPBE": -0.34}, "easiest_top_over_the_lowest_state_in_the_perfect_crystal_eV": {"r²SCAN": 1.24, "PBEsol": 1.34, "RPBE": 1.0}, "easiest_direction_less_the_perfect_crystal_eV": {"r²SCAN": -0.08, "PBEsol": -0.11, "RPBE": -0.08}, "agreement": "The methods agree on the sign. In r²SCAN, PBEsol and RPBE the activation energy is lower along the interface. They span 0.03 eV, or 27% of the largest.", "with_the_segregation_energy_counted": {"about": "That difference plus the segregation energy is the change in the activation energy of the flux of Sc, while it's dilute and in equilibrium with the perfect crystal. A strongly bound one soon fills its sites, and then gains less.", "easiest_direction_less_the_perfect_crystal_eV": {"r²SCAN": -0.39, "PBEsol": -0.4, "RPBE": -0.42}, "agreement": "The methods agree on the sign. In r²SCAN, PBEsol and RPBE that flux has a lower activation energy along the interface. They span 0.03 eV, or 7% of the largest."}, "log10_rates": {"about": "The common logarithm of (kT/h) exp(−E/kT), per second, with that activation energy as E. The prefactor is assumed, and entropies and correlation are left out, so it may be off by a few powers of ten.", "at_100_C": {"easiest direction": {"r²SCAN": -8.0, "PBEsol": -9.1, "RPBE": -5.2, "spread": 3.9}, "perfect crystal": {"r²SCAN": -9.0, "PBEsol": -10.6, "RPBE": -6.3, "spread": 4.3}}, "at_400_C": {"easiest direction": {"r²SCAN": 1.5, "PBEsol": 0.9, "RPBE": 3.1, "spread": 2.2}, "perfect crystal": {"r²SCAN": 1.0, "PBEsol": 0.1, "RPBE": 2.5, "spread": 2.4}}}}, "structures": {"of": "Sc in place of Cu, with one Cu vacancy, at the interface, relaxed in r²SCAN", "cell_A": [[7.5846, 4.379, 0.0], [-2.5282, 8.7579, 0.0], [0.9129, 1.7468, 23.9855]], "interface_at_z_A": 11.99, "symbols": "Ta Ta Ta Ta Ta Ta Ta Ta Ta Ta Cu Cu Cu Cu Cu Cu Cu Cu Cu Cu Cu Cu Cu Cu Ta Ta Ta Ta Ta Ta Ta Ta Ta Ta Ta Ta Ta Ta Ta Ta Ta Ta Ta Ta Ta Ta Ta Ta Ta Ta Ta Ta Ta Ta Cu Cu Cu Cu Cu Cu Cu Cu Cu Cu Cu Cu Cu Cu Cu Cu Cu Cu Cu Cu Cu Cu Cu Cu Cu Cu Cu Cu Cu Cu Cu Cu Cu Cu Cu Cu Cu Cu Cu Cu Cu Cu Cu Cu Cu Cu Cu Cu Cu Cu Cu Cu Cu Cu Cu Cu Cu Cu Cu Cu Cu Cu Cu Cu Cu Cu Cu Cu Cu Cu Cu Cu Cu Cu Cu Cu Cu Cu Cu Cu Cu Cu Sc", "lowest_form_A": [[3.62, 4.77, 20.0], [0.04, 10.9, 20.0], [2.33, 9.19, 20.1], [1.36, 6.51, 20.11], [0.34, 3.87, 20.05], [6.9, 5.65, 20.02], [3.34, 11.82, 20.03], [-0.98, 8.27, 20.04], [5.62, 10.02, 20.08], [4.63, 7.39, 20.05], [4.9, 8.84, 22.41], [6.29, 11.15, 22.4], [5.03, 13.2, 22.3], [6.22, 6.82, 22.32], [1.11, 6.77, 22.62], [0.08, 9.01, 22.3], [1.11, 2.26, 22.24], [7.39, 9.02, 22.46], [2.48, 8.84, 22.6], [1.38, 11.19, 22.22], [2.27, 4.45, 22.22], [3.82, 10.99, 22.42], [5.09, 4.63, 22.24], [3.55, 6.62, 22.31], [6.29, 7.83, 13.12], [5.28, 5.15, 13.12], [5.05, 12.21, 13.14], [4.07, 9.6, 13.2], [3.02, 6.95, 13.12], [1.98, 4.34, 13.11], [0.94, 1.7, 13.12], [1.73, 11.29, 13.05], [0.75, 8.74, 13.09], [-0.26, 6.12, 13.14], [0.34, 3.89, 15.42], [6.9, 5.64, 15.42], [-0.91, 8.28, 15.43], [5.67, 10.03, 15.47], [4.64, 7.4, 15.43], [3.62, 4.76, 15.4], [0.09, 10.89, 15.39], [3.37, 11.77, 15.41], [2.36, 9.15, 15.45], [1.36, 6.52, 15.44], [1.97, 4.34, 17.72], [0.97, 1.7, 17.72], [0.72, 8.71, 17.76], [-0.3, 6.08, 17.78], [6.26, 7.83, 17.75], [5.25, 5.21, 17.72], [1.71, 11.34, 17.72], [5.01, 12.22, 17.75], [3.99, 9.6, 17.78], [2.98, 6.97, 17.76], [5.3, 6.42, 0.51], [-1.04, 4.24, 0.59], [5.33, 10.84, 0.46], [6.57, 4.24, 0.4], [1.51, 4.21, 0.51], [0.23, 6.47, 0.6], [-0.99, 8.67, 0.39], [0.24, 2.04, 0.42], [2.79, 6.39, 0.56], [1.52, 8.65, 0.51], [2.79, 2.09, 0.35], [4.06, 8.61, 0.52], [2.79, 10.81, 0.43], [4.05, 4.25, 0.41], [6.57, 5.7, 2.52], [0.24, 3.5, 2.56], [-1.05, 5.71, 2.6], [5.3, 12.29, 2.5], [2.79, 3.51, 2.52], [1.5, 5.7, 2.59], [0.22, 7.92, 2.58], [1.52, 1.34, 2.49], [4.04, 5.69, 2.57], [2.75, 7.9, 2.58], [1.5, 10.1, 2.54], [5.28, 7.88, 2.59], [4.02, 10.09, 2.54], [5.3, 3.52, 2.51], [1.47, 7.17, 4.64], [2.73, 9.36, 4.65], [4.02, 2.78, 4.62], [2.75, 4.96, 4.61], [5.25, 9.35, 4.64], [4.01, 11.54, 4.61], [5.29, 4.97, 4.59], [3.99, 7.16, 4.63], [-1.06, 7.17, 4.63], [0.23, 0.6, 4.58], [6.54, 7.16, 4.6], [0.23, 9.36, 4.64], [1.5, 2.78, 4.6], [0.21, 4.97, 4.62], [2.72, 6.41, 6.68], [3.97, 8.6, 6.72], [2.73, 10.78, 6.75], [4.01, 4.22, 6.67], [6.51, 8.62, 6.66], [5.24, 10.8, 6.72], [6.54, 4.24, 6.65], [5.25, 6.43, 6.65], [0.18, 6.44, 6.67], [-1.08, 8.64, 6.68], [0.2, 2.06, 6.64], [1.46, 8.63, 6.78], [2.74, 2.05, 6.76], [1.47, 4.24, 6.64], [4.02, 5.66, 8.73], [5.27, 7.83, 8.74], [4.03, 9.98, 8.82], [2.79, 12.25, 8.72], [0.22, 3.54, 8.68], [-1.07, 5.64, 8.75], [5.21, 12.27, 8.78], [6.48, 5.72, 8.69], [1.39, 5.74, 8.71], [0.06, 7.88, 8.74], [1.35, 1.38, 8.76], [2.72, 7.78, 8.78], [2.72, 3.61, 8.73], [4.8, 6.65, 10.92], [7.24, 6.86, 10.8], [5.42, 9.03, 10.87], [3.62, 11.06, 10.98], [2.07, 2.82, 10.92], [0.3, 4.8, 10.87], [-1.46, 6.86, 10.84], [4.19, 13.35, 10.86], [2.62, 5.58, 10.8], [0.99, 7.28, 10.88], [-0.88, 9.11, 10.93], [3.05, 8.6, 11.02], [1.76, 12.75, 10.82], [1.39, 10.08, 9.6]], "top_of_the_easiest_route_A": [[3.62, 4.77, 20.0], [0.04, 10.9, 20.0], [2.33, 9.19, 20.1], [1.36, 6.51, 20.11], [0.34, 3.87, 20.05], [6.9, 5.65, 20.02], [3.34, 11.82, 20.03], [-0.98, 8.27, 20.04], [5.62, 10.02, 20.08], [4.63, 7.39, 20.05], [4.9, 8.84, 22.41], [6.29, 11.15, 22.4], [5.03, 13.2, 22.3], [6.22, 6.82, 22.32], [1.11, 6.77, 22.62], [0.08, 9.01, 22.3], [1.11, 2.26, 22.24], [7.39, 9.02, 22.46], [2.48, 8.84, 22.6], [1.38, 11.19, 22.22], [2.27, 4.45, 22.22], [3.82, 10.99, 22.42], [5.09, 4.63, 22.24], [3.55, 6.62, 22.31], [6.26, 7.83, 13.15], [5.26, 5.2, 13.07], [5.04, 12.19, 13.17], [4.01, 9.55, 13.23], [2.98, 6.92, 13.21], [1.93, 4.32, 13.15], [0.97, 1.7, 13.13], [1.71, 11.29, 13.05], [0.72, 8.64, 13.17], [-0.31, 6.04, 13.22], [0.33, 3.88, 15.44], [6.9, 5.64, 15.4], [-0.94, 8.25, 15.45], [5.63, 10.01, 15.49], [4.62, 7.38, 15.46], [3.62, 4.75, 15.4], [0.08, 10.88, 15.39], [3.35, 11.77, 15.42], [2.35, 9.14, 15.48], [1.34, 6.5, 15.49], [1.97, 4.33, 17.74], [0.96, 1.7, 17.72], [0.7, 8.7, 17.78], [-0.31, 6.07, 17.81], [6.26, 7.83, 17.76], [5.25, 5.2, 17.72], [1.7, 11.34, 17.72], [5.0, 12.21, 17.75], [3.98, 9.59, 17.8], [2.97, 6.96, 17.79], [5.32, 6.43, 0.5], [-1.02, 4.25, 0.59], [5.36, 10.85, 0.44], [6.6, 4.25, 0.38], [1.52, 4.23, 0.5], [0.25, 6.48, 0.6], [-0.96, 8.69, 0.36], [0.26, 2.06, 0.41], [2.81, 6.4, 0.56], [1.54, 8.66, 0.51], [2.82, 2.11, 0.34], [4.08, 8.61, 0.51], [2.81, 10.83, 0.41], [4.07, 4.26, 0.4], [6.62, 5.73, 2.5], [0.28, 3.53, 2.56], [-1.02, 5.73, 2.59], [5.36, 12.32, 2.45], [2.82, 3.56, 2.49], [1.51, 5.73, 2.59], [0.28, 7.96, 2.56], [1.58, 1.38, 2.47], [4.06, 5.72, 2.55], [2.79, 7.91, 2.58], [1.56, 10.14, 2.51], [5.31, 7.88, 2.58], [4.07, 10.1, 2.51], [5.35, 3.55, 2.46], [1.52, 7.22, 4.67], [2.81, 9.38, 4.63], [4.09, 2.84, 4.54], [2.77, 5.04, 4.58], [5.3, 9.33, 4.6], [4.1, 11.59, 4.5], [5.34, 5.03, 4.53], [4.04, 7.19, 4.66], [-0.98, 7.22, 4.58], [0.32, 0.64, 4.53], [6.61, 7.18, 4.61], [0.31, 9.41, 4.61], [1.58, 2.83, 4.58], [0.25, 5.01, 4.64], [2.78, 6.5, 6.73], [4.04, 8.7, 6.84], [2.87, 10.9, 6.55], [4.02, 4.34, 6.54], [6.58, 8.63, 6.7], [5.37, 10.78, 6.53], [6.62, 4.3, 6.53], [5.33, 6.5, 6.66], [0.27, 6.48, 6.73], [-0.96, 8.64, 6.66], [0.33, 2.08, 6.61], [1.57, 8.71, 6.8], [2.87, 2.1, 6.67], [1.52, 4.3, 6.65], [4.11, 5.77, 8.72], [5.34, 7.98, 8.82], [2.63, 12.39, 8.48], [0.31, 3.45, 8.71], [-0.83, 5.6, 8.82], [6.62, 5.72, 8.6], [1.59, 5.66, 8.83], [0.34, 7.88, 8.82], [1.56, 1.29, 8.69], [2.83, 7.75, 8.97], [2.63, 10.05, 8.8], [2.75, 3.56, 8.64], [5.46, 4.8, 10.55], [6.72, 7.0, 10.74], [5.43, 9.43, 10.93], [3.82, 11.33, 11.06], [1.65, 2.8, 10.79], [0.31, 4.8, 10.92], [-0.96, 7.21, 10.94], [5.33, 13.66, 10.83], [3.04, 4.99, 10.89], [1.46, 6.97, 11.01], [0.21, 9.4, 10.75], [4.32, 7.18, 10.99], [2.62, 9.13, 11.1], [1.51, 11.45, 10.46], [5.11, 11.94, 8.79]]}, "run_times": ["search for forms and paths on the learned potential PET-MAD, 19 runs (107 to 138 atoms): 2 to 2,975 s each on 8 vCPUs (AMD EPYC, Intel Xeon).", "search for forms and paths on the learned potential PET-MAD, 2 runs (137 to 139 atoms): 6,015 to 9,422 s each on 16 vCPUs (AMD EPYC, Intel Xeon).", "force constants on the learned potential PET-MAD, from which DFT's optimiser starts, 14 runs (137 to 138 atoms): 36 to 205 s each on 8 vCPUs (AMD EPYC, Intel Xeon).", "r²SCAN relaxations of forms, paths and saddles in the DFT code, 17 runs (137 to 138 atoms): 10 to 285 s each on one H100.", "r²SCAN single point, with a search for lower electronic states, in the DFT code, 16 runs (107 to 138 atoms): 34 to 71 s each on one H100.", "PBEsol stresses of the perfect crystal, for its lattice, in the DFT code (1 atoms): 4 s on 16 vCPUs (AMD EPYC).", "PBEsol single point, with a search for lower electronic states, in the DFT code, 4 runs (137 to 138 atoms): 27 to 32 s each on one H100.", "RPBE stresses of the perfect crystal, for its lattice, in the DFT code (1 atoms): 5 s on 16 vCPUs (AMD EPYC).", "RPBE single point, with a search for lower electronic states, in the DFT code, 4 runs (137 to 138 atoms): 29 to 36 s each on one H100.", "r²SCAN single point, with a search for lower electronic states, in the DFT code (138 atoms): 64 s on one H200.", "PBEsol single point, with a search for lower electronic states, in the DFT code (138 atoms): 25 s on one H200.", "RPBE single point, with a search for lower electronic states, in the DFT code (138 atoms): 27 s on one H200.", "r²SCAN relaxations of forms, paths and saddles in the DFT code, 5 runs (107 to 108 atoms): 227 to 389 s each on 8 vCPUs (AMD EPYC 9755).", "PBEsol single point, with a search for lower electronic states, in the DFT code, 4 runs (107 to 108 atoms): 311 to 665 s each on 8 vCPUs (AMD EPYC, AMD EPYC 9755).", "RPBE single point, with a search for lower electronic states, in the DFT code, 4 runs (107 to 108 atoms): 339 to 657 s each on 8 vCPUs (AMD EPYC, AMD EPYC 9755).", "r²SCAN single point, with a search for lower electronic states, in the DFT code (108 atoms): 371 s on 16 vCPUs (AMD EPYC)."]}